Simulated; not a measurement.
{"formula": "NiO", "space_group": "Fm-3m", "property": "relaxed structure and ground state", "method": {"name": "LAK", "program": "VASP 6.6.1", "in_general": "The crystal is relaxed with density functional theory in VASP, a plane-wave PAW code, using LAK, a meta-GGA functional, with spin. DFT starts from a learned potential's guess (PET-MAD or PET-OMat) where that lies near the starting structure, and from the starting structure too where the guess goes far. A few collinear magnetic orders are tried wherever a moment survives, and the relaxation keeps the starting symmetry unless such an order lowers it. All this is at 0 K, for perfectly ordered crystals, without zero-point energy, spin–orbit coupling, a Hubbard U or long-range dispersion forces. VASP gives the energies, forces and stresses, and our own optimiser moves the atoms and the cell, with the stress corrected for the finite cutoff."}, "values": {"volume_Å3_per_atom": 9.42, "density_g_per_cm3": 6.58, "formation_energy_eV_per_atom": -1.402, "band_gap_eV": 2.8, "least_direct_gap_eV": 3.01, "magnetic_order": "antiferromagnetic", "net_spin_moment_μB_per_formula_unit": 0.0, "largest_atomic_spin_moment_μB": 1.63}, "structure": {"cell": {"a": 4.224}, "sites": [["Ni", "4a", 0, 0, 0], ["O", "4b", 0.5, 0.5, 0.5]], "relaxed_in": "LAK", "starting_structure": "a measured one from the Crystallography Open Database", "before_relaxation": {"space_group": "Fm-3m", "cell": {"a": 4.177}, "sites": [["Ni", "4a", 0, 0, 0], ["O", "4b", 0.5, 0.5, 0.5]]}}, "measured": ["Measured at an unlisted temperature: a = 4.177 Å (Malingowski et al., Inorganic Chemistry, 2012; COD 4329325). The relaxed volume is 3.4% larger."], "notes_on_the_results": {"notes": ["Relaxed NiO: space group Fm-3m, 2 atoms in the primitive cell, 9.42 Å³ per atom, 6.58 g/cm³", "Neighbours: Ni has 6 O at 2.11 Å [NiO₆ octahedron]. O has 6 Ni at 2.11 Å. The shortest Ni–Ni distance is 2.99 Å.", "Formation energy: −1.402 eV per atom, from ferromagnetic fcc Ni (space group Fm-3m) and O₂ molecules.", "Magnetism: antiferromagnetic, with no net moment. Spins are opposed in half of the Ni–Ni pairs at 2.99 Å and in all at 4.22 Å. The spins form alternating (111) layers, 2.4 Å apart. The pairs that O bridges at over 140° are Ni–O–Ni at 4.22 Å (180°), all opposed. The moments within atomic spheres, whose radii are about 0.4 of each atom's shortest bond and so grow with it, are Ni ±1.63 μB.", "This is the lowest state found from seven collinear starts. On the structure relaxed from parallel spins, rougher runs with fewer k-points give the states these energies in meV per Ni, by the share of Ni–Ni pairs that are opposed: this order (half at 3.00 Å and all at 4.24 Å), −134; 1/4 at 3.00 Å and half at 4.24 Å, −75; 1/3 at 3.00 Å and 1/3 at 4.24 Å, −44; 2/3 at 3.00 Å and 1/3 at 4.24 Å, −31; parallel, 0. With each relaxed and with the full k-points, this state lies 133 meV per Ni below parallel spins. The list leaves out further states, from +26 up.", "Band gap (LAK): 2.80 eV, indirect. The least direct gap is 3.01 eV. That is in the zone of the magnetic cell, which is twice as large as the crystal's primitive cell and folds its bands."]}, "run_times": {"this_calculation": ["VASP, LAK single point, 11 runs: from 18 s (2 atoms, 6×6×6 k-mesh, light settings) to 2.3 min (8 atoms, 128 k-points, spin-polarised, light settings) on 4 vCPUs, summing to 12 min.", "The learned potential PET-OMat, finite-difference Hessian to precondition DFT's relaxation, 3 runs: from 7 s (2 atoms) to 14 s (4 atoms) on 4 vCPUs, summing to 32 s.", "VASP, LAK relaxation, 2 runs (spin-polarised, 3 steps): 1.8 min (2 atoms, 6×6×6 k-mesh) and 2.0 min (4 atoms, 108 k-points) on 4 vCPUs.", "VASP, LAK relaxation (4 atoms, 500 k-points, spin-polarised, 3 steps): 4.7 min on 16 vCPUs (AMD EPYC).", "VASP, LAK single point with band energies (4 atoms, 500 k-points, bands at 201 k-points, spin-polarised): 7.3 min on 4 vCPUs (Intel Xeon).", "Together these used 2.9 vCPU-hours."]}}